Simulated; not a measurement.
{"formula": "TlMgScCl6", "space_group": "P-31c", "property": "spin–orbit splittings at the band edges", "method": {"name": "r²SCAN with spin–orbit coupling", "program": "dft", "known_error": "In our tests on 11 semiconductors with no atom heavier than tellurium, r²SCAN's split-off energies were typically 5% under the measured ones (in Carrier and Wei, arXiv:cond-mat/0403409), while its gaps are usually too narrow, and its spin splittings have had only one test against measurement (Sakano et al., arXiv:1205.3005)."}, "notes": ["The bands, and so the gap, were made self-consistent with spin–orbit coupling, with no atom moved.", "The crystal has an inversion, which with time reversal keeps every level twofold, so no band's spins are split.", "The remaining notes are on the crystal's structure and ground state.", "The gap of a halide in r²SCAN+rVV10 is typically 25 to 35% too narrow, by our tests."], "structure": {"cell": {"a": 6.491, "c": 13.744}, "sites": [["Tl", "2b", 0, 0, 0], ["Mg", "2c", "1/3", "2/3", 0.25], ["Sc", "2d", "2/3", "1/3", 0.25], ["Cl", "12i", 0.0008, 0.3747, 0.6459]], "relaxed_in": "r²SCAN+rVV10", "starting_structure": "a calculated one from the Alexandria database"}, "values": {"r²SCAN_gap_without_the_coupling_eV": 3.62, "r²SCAN_gap_with_the_coupling_eV": 3.58, "valence_top_at": "Γ", "conduction_bottom_at": "M", "valence_spin_splitting_meV": 0, "valence_spin_splitting_coefficient_α_eV_Å": 0, "conduction_spin_splitting_meV": 0, "conduction_spin_splitting_coefficient_α_eV_Å": 0}, "ground_state": {"method": "r²SCAN+rVV10", "program": "dft", "energy_above_hull_meV_per_atom": 16, "magnetic_order": "none"}, "notes_on_the_results": {"notes": ["Without the coupling, neither edge is a threefold level that lies clear of the other bands, so no split-off energy is given."]}, "run_times": {"this_property": ["r²SCAN single point, 2 runs (18 atoms): 18 s (32 k-points) and 27 s (108 k-points) on 4 vCPUs (Intel Xeon).", "r²SCAN single point with band energies, 2 runs (18 atoms, 32 k-points): 8 s (bands at 21 k-points) and 15 s (bands at 38 k-points) on 16 vCPUs (Intel Xeon).", "r²SCAN+SOC single point with band energies (18 atoms, 32 k-points, with a search for the band edges over many further k-points): 27 s on 16 vCPUs (Intel Xeon).", "Together these used 16 vCPU-minutes."]}}